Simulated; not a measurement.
{"formula": "MgAuO2", "space_group": "Cmmm", "property": "lattice thermal conductivity", "of": {"temperature_K": 600}, "method": {"name": "the phonons' Boltzmann equation with three-phonon, four-phonon and isotope scattering but none by electrons, and wave-like tunnelling between branches, on forces from r²SCAN", "program": "The DFT code, phono3py 4.13 and FourPhonon 1.3, with our own scripts for the force constants", "known_error": "In our test on six metals, against the lattice's part in published calculations that have the electrons' scattering, three came within 15% and three were about 2 to 4 times too high, and four carbides and nitrides that we checked for their high values were 4 to 9 times too high."}, "notes": ["The crystal is taken as perfectly ordered, and any mixing of its elements on one kind of site, as in a solid solution, would usually lower the conductivity, and greatly if their masses differ widely.", "The conductivity is a mean over directions, for the perfect lattice as it is at 0 K, whether or not that survives to this temperature.", "The force constants were fitted to the forces in 140 randomly displaced supercells, without the long-range forces of Born charges, which need a gap.", "In r²SCAN the crystal has no gap, or one of under 0.1 eV. Heat that electrons carry, which is most of a good metal's, is left out, and so is their scattering of phonons. In our test, InAs, InSb and black phosphorus, whose calculated gaps are under 0.1 eV, came within 13% of their measured conductivities. Cu, TiC and θ-TaN came within 15% of the lattice's part in published calculations that have that scattering, but W was 4 times as high. Al was about 2 to 3.5 times as high as published even without it. TiN, HfN, TaC and NbC, which were checked for their high values, were 4 to 9 times as high as published lattice parts.", "The strongest bonds set the cubic forces' share, which says little of a loosely held atom.", "The carriers' medians are weighted by the heat that each mode carries, and that of the free path needn't be the product of the other two. These medians follow whichever modes still carry the heat, so more scattering can raise them.", "Branches are counted from the lowest at each wavevector.", "The phonons' mesh has 1,350 wavevectors, and a listed mode's share of the heat is that of all its equivalent wavevectors together. The modes nearest Γ also stand for the longer waves that the mesh misses, so their shares, and those of the lowest frequencies, depend on the mesh.", "Tunnelling between branches is in the conductivity, and is left out of the shares of the heat and of the medians.", "An element's sites are numbered in the order in which the structure lists them.", "The heat capacity and the diffusivity too are the vibrations' alone.", "The supercells' electrons are smeared by 0.2 eV, which weakens any anomaly that comes from the Fermi surface.", "Wavevectors q are in the reciprocal axes of the conventional cell.", "The values leave out spin–orbit coupling."], "caution": "Some of these results are doubtful; see the notes after them.", "structure": {"cell": {"a": 5.648, "b": 11.21, "c": 3.03}, "sites": [["Mg", "4e", 0.25, 0.25, 0], ["Au", "2c", 0.5, 0, 0.5], ["Au", "2d", 0, 0, 0.5], ["O", "4i", 0, 0.1175, 0], ["O", "4j", 0, 0.3126, 0.5]], "relaxed_in": "r²SCAN", "starting_structure": "a calculated one from the Materials Project"}, "values": {"conductivity_W_per_m_K": 6.6, "conductivity_by_axis_W_per_m_K": {"a": 5.8, "b": 5.8, "c": 8.1}, "isotopically_pure_conductivity_W_per_m_K": 6.6, "conductivity_in_100_nm_grains_W_per_m_K": 4.8, "conductivity_by_axis_within_one_100_nm_grain_W_per_m_K": {"a": 4.7, "b": 3.1, "c": 6.7}, "frequency_below_which_heat_is_carried_in_100_nm_grains_cm-1": {"50%": 99, "90%": 305}, "percent_of_heat_by_the_lowest_three_branches_in_100_nm_grains": 47, "lattice_thermal_diffusivity_mm2_per_s": 2.0, "isochoric_heat_capacity_MJ_per_m3_K": 3.24, "heat_carriers": {"median_free_path_nm": 15, "median_speed_km_per_s": 3.0, "median_lifetime_ps": 5.9, "percent_of_heat_capacity_that_carries_half_the_heat": 1.7}, "frequency_below_which_heat_is_carried_cm-1": {"50%": 74, "90%": 248}, "percent_of_heat_by_frequency_cm-1": {"0 to 50": 35, "50 to 100": 28, "100 to 150": 15, "150 to 200": 8, "200 to 250": 4, "250 to 300": 2, "300 to 350": 3, "over 350": 5}, "percent_of_heat_by_branch": {"1": 12, "2": 29, "3": 19, "4": 12, "5": 4, "6": 6, "7 to 24": 19}, "modes_that_carry_the_most_heat": [{"branch": 2, "at": "q = (0, 1/5, 0)", "equivalent_wavevectors": 2, "frequency_cm-1": 18, "speed_km_per_s": 3.0, "lifetime_ps": 400, "percent_of_heat": 6.2}, {"branch": 3, "at": "q = (0, 1/5, 0)", "equivalent_wavevectors": 2, "frequency_cm-1": 37, "speed_km_per_s": 6.0, "lifetime_ps": 60, "percent_of_heat": 3.6}, {"branch": 2, "at": "q = (0, 0, 1/15)", "equivalent_wavevectors": 2, "frequency_cm-1": 23, "speed_km_per_s": 3.2, "lifetime_ps": 140, "percent_of_heat": 3.2}, {"branch": 3, "at": "q = (1/9, 1/5, 0)", "equivalent_wavevectors": 4, "frequency_cm-1": 44, "speed_km_per_s": 4.8, "lifetime_ps": 22, "percent_of_heat": 1.7}, {"branch": 1, "at": "q = (1/9, 0, 1/15)", "equivalent_wavevectors": 4, "frequency_cm-1": 27, "speed_km_per_s": 2.9, "lifetime_ps": 50, "percent_of_heat": 1.5}, {"branch": 2, "at": "q = (1/9, 0, 0)", "equivalent_wavevectors": 2, "frequency_cm-1": 14, "speed_km_per_s": 2.1, "lifetime_ps": 170, "percent_of_heat": 1.4}, {"branch": 2, "at": "q = (1/9, 1/5, 1/15)", "equivalent_wavevectors": 8, "frequency_cm-1": 37, "speed_km_per_s": 3.8, "lifetime_ps": 16, "percent_of_heat": 1.4}, {"branch": 2, "at": "q = (1/9, 1/5, 0)", "equivalent_wavevectors": 4, "frequency_cm-1": 32, "speed_km_per_s": 3.5, "lifetime_ps": 33, "percent_of_heat": 1.3}], "heat_capacity_weighted_anharmonic_linewidth_percent_of_frequency": 6.6, "cubic_forces_at_classical_thermal_displacements_percent_of_harmonic": 22, "four_phonon_percent_of_heat_carrying_phonons_scattering": 14, "tunnelling_percent_of_conductivity": 6}, "ground_state": {"method": "r²SCAN", "program": "dft", "energy_above_hull_meV_per_atom": 66, "magnetic_order": "none"}, "notes_on_the_results": {"notes": ["The conductivity would be 21% higher without four-phonon scattering, and 3% lower in the relaxation-time approximation.", "Our own correction for the longest sound waves, which phono3py's mesh samples poorly, gives 10% of the conductivity.", "The grains' walls are taken to scatter every phonon. The conductivity in grains includes 0.38 W/(m K) of tunnelling, which was calculated again with the walls' scattering added to the modes' widths. The values by axis within one grain include tunnelling.", "Tunnelling isn't calculated again for the mean values without four-phonon scattering and with one isotope of each element, but is held at 0.38 W/(m K).", "By the fitted force constants, the lowest optical mode at Γ is 74 cm⁻¹, moving the atoms mostly along c, with 95% of its kinetic energy on Au (54% on Au1 and 41% on Au2); and the lowest mode of the waves that double the cell, at q = (1/2, 1/2, 0), is 56 cm⁻¹, moving the atoms mostly along c, with 81% of its kinetic energy on Au (81% on Au2) and 14% on O (11% on O1). A mode can be low because its atoms are heavy, so these shares needn't show which atom is held most loosely.", "At 600 K its phonons are strongly damped. Heat then also shifts their frequencies, which is left out, and can change the value by a third or more.", "A separate calculation of its harmonic spectrum, by frozen waves, found no imaginary mode at its own wavevectors.", "The remaining notes are on the crystal's structure and ground state.", "The ground state's bands, in r²SCAN, touch or overlap only slightly, and that functional can close a real gap."]}, "run_times": {"this_property": ["Drawing of randomly displaced supercells: 2 s on 4 vCPUs (AMD EPYC).", "r²SCAN single point, 144 runs: from 8 s (24 atoms, 48 k-points) to 49 s (40 atoms, 100 k-points) on 16 vCPUs (AMD EPYC), summing to 40 min.", "phono3py and FourPhonon, phonon Boltzmann transport with three-phonon scattering and randomly sampled four-phonon processes, after a fit of force constants to given forces (8 atoms, 1,350 three-phonon q-points): 6.0 min on 16 vCPUs (AMD EPYC).", "Together these used 12 vCPU-hours."]}}